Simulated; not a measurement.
{"formula": "La3ScSe6", "space_group": "Cmc2_1", "property": "relaxed structure and formation energy", "method": {"name": "r²SCAN+rVV10", "program": "dft"}, "notes": ["A learned potential took the relaxation's first steps, and DFT finished it. No distortion of lower symmetry was looked for, except any that an order of spins or orbitals brings, so the crystal may be unstable against one.", "The hull is built from a list of measured and predicted phases of these elements, in the same method. Most of those were relaxed by a learned potential and then loosely by DFT, which in a few left the potential's cell as it was.", "In our tests the cohesive energies of 22 transition metals missed by 0.4 eV per atom on average, and a compound carries its elements' errors in proportion.", "A label such as La1 counts that element's sites, in the structure's order.", "The formation energy is relative to double hcp La, hcp Sc (ferromagnetic in r²SCAN+rVV10, unlike the real metal; the moments lower that metal by about 40 meV per Sc atom) and trigonal Se.", "The gap in r²SCAN+rVV10 is typically 20 to 30% too narrow, by our tests."], "structure": {"cell": {"a": 11.612, "b": 14.408, "c": 7.164}, "sites": [["La", "4a", 0, 0.0997, 0], ["La", "8b", 0.1846, 0.3991, 0.0815], ["Sc", "4a", 0, 0.3041, 0.6164], ["Se", "4a", 0, 0.2773, 0.2605], ["Se", "4a", 0, 0.465, 0.7783], ["Se", "8b", 0.1626, 0.0273, 0.2901], ["Se", "8b", 0.1662, 0.2345, 0.7977]], "relaxed_in": "r²SCAN+rVV10", "before_relaxation": {"source": "a calculated one from the Alexandria database", "space_group": "Cmc2_1", "cell": {"a": 11.679, "b": 14.545, "c": 7.193}, "sites": [["La", "4a", 0, 0.1003, 0], ["La", "8b", 0.1847, 0.3985, 0.0783], ["Sc", "4a", 0, 0.3046, 0.6156], ["Se", "4a", 0, 0.2785, 0.2575], ["Se", "4a", 0, 0.465, 0.7775], ["Se", "8b", 0.1625, 0.0248, 0.2888], ["Se", "8b", 0.1658, 0.2344, 0.7962]]}}, "values": {"formation_energy_eV_per_atom": -2.178, "energy_above_hull_meV_per_atom": 103, "cohesive_energy_eV_per_atom": 5.49, "band_gap_eV": 2.24, "gap_is_direct": false, "least_direct_gap_eV": 2.29, "density_g_per_cm3": 5.18, "volume_Å3_per_atom": 29.97, "magnetic_order": "none", "dimensions_of_bonding": 3, "is_polar": true, "nearest_neighbours_Å": {"Sc–Se": 2.53, "La–Se": 2.94}, "neighbours": {"La1 and La2": "7 Se at 2.94 to 3.23 Å", "Sc": "4 Se (2 at 2.53, 1 at 2.58 and 1 at 2.59 Å) [ScSe₄ tetrahedron, angles 97 to 125°]", "Se1 and Se4": "1 Sc at 2.53 to 2.58 Å and 3 La at 3.02 to 3.17 Å", "Se2": "1 Sc at 2.59 Å and 4 La (2 at 3.20 and 2 at 3.23 Å)", "Se3": "4 La at 2.94 to 3.03 Å"}, "lowest_mixture_of_other_formulas": [{"formula": "La2Se3", "space_group": "Pnma", "share_of_atoms": 0.5, "formation_energy_eV_per_atom": -2.356, "structure_is_by_analogy": true}, {"formula": "LaScSe3", "space_group": "Pnma", "share_of_atoms": 0.5, "formation_energy_eV_per_atom": -2.188, "structure_is_from": "our own calculations"}], "energy_above_that_mixture_meV_per_atom": 94}, "notes_on_the_results": {"notes": ["Through its 7 Se, La1 shares edges with 8 La and 1 Sc, and corners with 2 La and 1 Sc. Through its 7 Se, La2 shares a face with 1 La, edges with 5 La and 1 Sc, and corners with 5 La and 3 Sc. Through its 4 Se, Sc shares edges with 3 La, and corners with 7 La.", "The crystal lies 103 meV per atom above another structure of this formula, one built by analogy with a form of Sm₃CrSe₆, in space group Pnnm. That structure has a formation energy of −2.281 eV per atom and 26.4 Å³ per atom, and is listed with 40 atoms in its primitive cell. On its own mesh of k-points, that structure's gap is 0.5 eV in r²SCAN+rVV10 (a full calculation, which looks between those k-points, may find it up to 1 eV narrower, or closed).", "No moments survive from a start with parallel spins.", "The band gap is indirect, from the zone-boundary point k = (0, 1, 0) to a point near k = (0, 0, 0.28). The least direct gap lies at the zone-boundary point k = (0, 1, 0). Here k is in the reciprocal axes of the conventional cell."], "on_the_method": {"known_error": "On compounds with a large volume per atom in our tests, it missed measured formation enthalpies by 0.06 eV per atom and volumes by 1.7% on average. Its competing phases and elements may have used any of our builds. Put on one zero, their energies agreed within 0.13 meV per atom in nine of ten, but about one magnetic run in fifty ended in another state."}}, "run_times": {"relaxation_and_ground_state": ["The learned potential PET-MAD, first guess at the structure, which DFT may not use (20 atoms): 12 s on 4 vCPUs (AMD EPYC).", "r²SCAN+rVV10 single point (20 atoms, 16 k-points, spin-polarised): 65 s on 4 vCPUs (Intel Xeon).", "r²SCAN+rVV10 single point (20 atoms, 64 k-points): 20 s on 16 vCPUs (Intel Xeon).", "r²SCAN+rVV10 relaxation (20 atoms, 16 k-points, 5 steps): 12 s on 16 vCPUs (AMD EPYC).", "r²SCAN+rVV10 single point with band energies, 3 runs (20 atoms, 16 k-points): from 19 s (bands at 11 k-points) to 61 s (bands at 28 k-points) on 16 vCPUs (Intel Xeon), summing to 1.8 min.", "Together these used 43 vCPU-minutes."]}}